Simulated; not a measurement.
{"formula": "Sr5GeSb2", "space_group": "Pnma", "property": "effective masses", "method": {"name": "r²SCAN+rVV10 without spin–orbit coupling or phonons, as the bare bands' conductivity masses, averaged over each edge's carriers at 300 K", "program": "The DFT code and BoltzTraP2 26.3.1", "known_error": "In our tests against HSE06 with spin–orbit coupling, r²SCAN's mean masses were 8% off for the electrons of 12 semiconductors and 13% off for the holes of nine, which were mostly too light."}, "notes": ["A carrier's mass is the harmonic mean over directions.", "The distance to the next band is the least at one k-point, among the states within 0.1 eV of the edge.", "Spin–orbit coupling on its heavy atoms can change the masses markedly.", "The remaining notes are on the crystal's structure and ground state.", "Without spin–orbit coupling, a narrow gap in r²SCAN+rVV10 of a compound of Sb, Te, Hg or Tl can be too wide as well as too narrow."], "structure": {"cell": {"a": 13.579, "b": 9.879, "c": 8.472}, "sites": [["Sr", "4c", 0.0002, 0.25, 0.0511], ["Sr", "4c", 0.1941, 0.25, 0.6571], ["Sr", "4c", 0.285, 0.25, 0.1794], ["Sr", "8d", 0.0838, 0.5248, 0.3306], ["Ge", "4c", 0.0064, 0.25, 0.4468], ["Sb", "8d", 0.1695, 0.0047, 0.9527]], "relaxed_in": "r²SCAN+rVV10", "starting_structure": "a calculated one from the Alexandria database"}, "values": {"electron_mass_mₑ": 0.6, "electron_masses_by_direction_mₑ": {"along b": 0.4, "along c": 0.72, "along a": 0.9}, "electron_density_of_states_mass_mₑ": 0.65, "effective_density_of_conduction_states_at_300_K_per_cm3": 1.3e+19, "conduction_bottom_at": "Γ", "distance_to_the_next_conduction_band_eV": 0.0, "hole_mass_mₑ": 1.7, "hole_masses_by_direction_mₑ": {"along a": 0.92, "along b": 2.6, "along c": 3.2}, "hole_density_of_states_mass_mₑ": 2.6, "effective_density_of_valence_states_at_300_K_per_cm3": 1.1e+20, "valence_top_at": "Γ", "distance_to_the_next_valence_band_eV": 0.0}, "ground_state": {"method": "r²SCAN+rVV10", "program": "dft", "energy_above_hull_meV_per_atom": 0, "magnetic_order": "none"}, "run_times": {"this_property": ["r²SCAN+rVV10 single point with band energies, 6 runs (32 atoms, 24 k-points): from 26 s (bands at 16 k-points) to 6.5 min (bands at 161 k-points) on 16 vCPUs, summing to 18 min.", "BoltzTraP2, band interpolation and Boltzmann transport (32 atoms, 14 bands, 492 irreducible k-points): 6 s on 4 vCPUs (AMD EPYC).", "Together these used 4.7 vCPU-hours."]}}